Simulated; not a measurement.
{"formula": "La12Zn5Sn", "space_group": "Immm", "property": "orbital make-up of the electronic states", "method": {"name": "r²SCAN, with Löwdin's projections of the states", "program": "our DFT code", "known_error": "In our tests on 61 crystals, our DFT code and VASP agreed within 0.05 eV on a centre and 1 point on a share nine times in ten, but another choice of orbitals often changes a share by 10 to 60% of itself, and typically moves a centre by 0.1 eV, or by 0.3 for an early metal's d and 0.7 for a metal's p."}, "notes": ["Our DFT code projects the states on free atoms' orbitals, made orthogonal by Löwdin's method, and our own script averages over energy, so counts and shares are approximate.", "A shell's centre is the mean energy of the middle 80% of its filled states, over all its element's atoms, and its marks are the means around their 10% and 90% points. Its count includes its share of the bonds, so a formally empty shell has one too.", "In our tests against measurement (in arXiv:1505.05245 and arXiv:2007.11150), r²SCAN put the d states of Zn and Cd 1.6 to 3.2 eV too high.", "Energies are from the Fermi level, and states are counted down to −12 eV, or −17 for La 5d, Zn 3d, Sn 5s and Sn 5p. A shell may have gaps between its marks, so its centre is a mean and needn't be a level. Weight in a distant band can pull a mark far out, and the centre too.", "Densities of states are of both spins, and are converged to about 5%, except beside narrow peaks and in dips. Those at the Fermi level are averaged over about 0.1 eV, so beside a steep edge they take in its tail.", "The rest of the states lies in shells that aren't named, such as most elements' outer s, or in no orbital, as between the atoms. Most metals' empty p shells aren't projected on, so their neighbours' counts and shares take in part of that weight.", "The d shell of La is wide enough to take in part of the neighbours' states, so its weight in the filled states and at the Fermi level can be too high.", "The f shell of La is empty in the free atom, so its count is mixed in from other states, and its weight in the filled states and at the Fermi level depends much on the projection.", "These states are calculated without spin–orbit coupling, which would split Sn 5p."], "values": {"filled_shells": {"La 5d": {"electrons_per_atom": 2.4, "centre_eV": -1.12, "lower_mark_eV": -3.6, "upper_mark_eV": -0.2}, "La 4f": {"electrons_per_atom": 0.1, "centre_eV": -0.77, "lower_mark_eV": -3.1, "upper_mark_eV": -0.1}, "Zn 3d": {"electrons_per_atom": 9.9, "centre_eV": -7.18, "lower_mark_eV": -7.4, "upper_mark_eV": -7.0}, "Sn 5s": {"electrons_per_atom": 1.4, "centre_eV": -7.08, "lower_mark_eV": -7.2, "upper_mark_eV": -6.0}, "Sn 5p": {"electrons_per_atom": 3.0, "centre_eV": -1.78, "lower_mark_eV": -2.3, "upper_mark_eV": -0.6}}, "states_at_the_fermi_level_per_eV_per_atom": 1.01, "mean_states_per_eV_per_atom_in_ranges_from_the_fermi_level": {"−1.5 to 0 eV": 1.04, "−0.3 to 0 eV": 1.09, "0 to 0.3 eV": 1.18, "0 to 1.5 eV": 1.41}, "shares_at_the_fermi_level_percent": {"La 5d": 71, "La 4f": 7, "Sn 5p": 3, "the rest": 19}, "states_at_the_fermi_level_per_eV_per_atom_of_its_element": {"La 5d": 1.07, "La 4f": 0.11, "Zn 3d": 0.015, "Sn 5s": 0.026, "Sn 5p": 0.46}}, "structure": {"cell": {"a": 9.565, "b": 10.064, "c": 11.664}, "sites": [["La", "8l", 0, 0.1997, 0.2131], ["La", "8m", 0.2807, 0, 0.3182], ["La", "8n", 0.2874, 0.1882, 0], ["Zn", "2a", 0, 0, 0], ["Zn", "4g", 0, 0.3718, 0], ["Zn", "4j", 0.5, 0, 0.1228], ["Sn", "2c", 0.5, 0.5, 0]], "relaxed_in": "r²SCAN", "starting_structure": "a calculated one from the Alexandria database"}, "ground_state": {"method": "r²SCAN", "program": "our DFT code", "energy_above_hull_meV_per_atom": 52, "magnetic_order": "none"}, "notes_on_the_results": {"notes": ["Within 1.5 eV of the Fermi level the density of states, per eV and atom and averaged over about 0.1 eV, is highest (2.07) at the upper end of that range. Within 1.5 eV of the Fermi level it is lowest (0.76) at the lower end of that range."]}, "run_times": {"this_property": ["Our DFT code, r²SCAN single point with density of states (18 atoms, 5×5×5 k-mesh, 10×10×10 k-mesh for the density of states): 3.5 min on 16 vCPUs (Intel Xeon)."]}}